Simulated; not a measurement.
{"series": "Core levels of the products of the adsorption of CH2 on the metals, nitrides and oxides that meet in selective deposition", "what_changes": "the surface", "about": "These values are gathered from the members' own records, and the series may have further members that aren't given here. A pair of members is compared in the methods that have both. The methods disagree on it if two put it in opposite orders, each by more than any stated margin, and it's otherwise too close to tell if one is within that margin. Signs are counted likewise. A percentage is null where the mean size is within the margin. Agreement between methods doesn't show that they're right.", "quantities": [{"quantity": "C 1s binding energy from the clean face's vacuum level, in eV", "methods_and_checks": ["Plane-wave PAW DFT in VASP 6.6.1, as the difference of total energies with and without a core hole, corrected on a surface for the hole's periodic images. Each functional takes the same structure, which r²SCAN+rVV10 in our DFT code relaxed, mostly from a learned potential's proposal. Each element's binding energies are tied to one measured line, so the functionals' agreement on their size shows little, and it's their changes between members that test them. The runs have a frozen core, and on our test molecules r²SCAN's 2p shifts of Al, Si, P and S were on average 6 to 7% larger than all-electron PySCF's, by up to 0.6 eV, and some metals' were off by as large a share or more. A small shift whose initial- and final-state parts nearly cancel can be off by a larger one. A member with unlike atoms of an element gives the sort that its note names. Unless the quantity names an element, that atom can be of another element from one member to the next, as the one that binds comes first. Outside metals each face has its own zero, its vacuum level, so a change of binding energy between faces includes that of their potentials, and spectra wouldn't show it as it stands. Members can differ in their site and coverage, and their own records have the known errors."], "members": [{"member": "Si(100)-(2×1), with one H on each dimer atom", "note": "1s of C in CH3, bonded to 3 H, and to Si of the surface", "r²SCAN": 288.77, "HSE06": 288.77, "PBEsol": 288.78}, {"member": "β-Si₃N₄(0001) with 6.0 NH₂ and 6.0 NH per nm²", "note": "1s of C in CH3, bonded to 3 H, and to N of the surface; its sort is unchecked against measurements", "r²SCAN": 289.86, "HSE06": 289.86, "PBEsol": 289.8}, {"member": "hydroxylated α-Al₂O₃(0001), with 15.3 bridging OH per nm²", "note": "1s of C in CH3, bonded to 3 H, and to O of the surface", "r²SCAN": 290.3, "HSE06": 290.3, "PBEsol": 290.22}, {"member": "hydroxylated monoclinic HfO₂(-111), with 2.3 terminal OH and 2.3 bridging OH per nm²", "note": "1s of C in CH3, bonded to 3 H, and to O of the surface; its sort is unchecked against measurements", "r²SCAN": 290.96, "HSE06": 290.99, "PBEsol": 290.9}, {"member": "amorphous SiO₂ with 4.1 OH per nm²", "note": "1s of C in CH3, bonded to 3 H, and to O of the surface; its sort is unchecked against measurements", "r²SCAN": 292.46, "HSE06": 292.49, "PBEsol": 292.35}, {"member": "α-cristobalite SiO₂(101) with 4.9 single silanols per nm²", "note": "1s of C in CH3, bonded to 3 H, and to O of the surface; its sort is unchecked against measurements", "r²SCAN": 292.38, "HSE06": 292.41, "PBEsol": 292.27}, {"member": "α-cristobalite SiO₂(101) with 2.4 OSiMe₃ and 2.4 OH per nm²", "note": "1s of C in CH2, bonded to 2 H, and to C and Si of the surface; its sort is unchecked against measurements", "r²SCAN": 288.81, "HSE06": 288.85, "PBEsol": 288.86}], "agreement": {"margin": 0.1, "all methods": {"on_each_member's_sign": {"agree": 7, "disagree": 0}, "on_each_pair's_order": {"agree": 19, "disagree": 0, "too_close_to_tell": 2}}, "HSE06 against r²SCAN": {"on_each_member's_sign": {"agree": 7, "disagree": 0}, "on_each_pair's_order": {"agree": 19, "disagree": 0, "too_close_to_tell": 2}, "mean_difference": 0.0186, "mean_absolute_difference_as_percent_of_the_mean_size": 0.0, "mean_absolute_difference_in_changes_between_members_as_percent_of_their_mean_size": 1.1}, "PBEsol against r²SCAN": {"on_each_member's_sign": {"agree": 7, "disagree": 0}, "on_each_pair's_order": {"agree": 19, "disagree": 0, "too_close_to_tell": 2}, "mean_difference": -0.0514, "mean_absolute_difference_as_percent_of_the_mean_size": 0.0, "mean_absolute_difference_in_changes_between_members_as_percent_of_their_mean_size": 3.8}}}, {"quantity": "shift from the substrate's own line, of a surface atom that the species has changed, in eV", "methods_and_checks": ["Plane-wave PAW DFT in VASP 6.6.1, as the difference of total energies with and without a core hole, corrected on a surface for the hole's periodic images. Each functional takes the same structure, which r²SCAN+rVV10 in our DFT code relaxed, mostly from a learned potential's proposal. Each element's binding energies are tied to one measured line, so the functionals' agreement on their size shows little, and it's their changes between members that test them. The runs have a frozen core, and on our test molecules r²SCAN's 2p shifts of Al, Si, P and S were on average 6 to 7% larger than all-electron PySCF's, by up to 0.6 eV, and some metals' were off by as large a share or more. A small shift whose initial- and final-state parts nearly cancel can be off by a larger one. A member with unlike atoms of an element gives the sort that its note names. Unless the quantity names an element, that atom can be of another element from one member to the next, as the one that binds comes first. Outside metals each face has its own zero, its vacuum level, so a change of binding energy between faces includes that of their potentials, and spectra wouldn't show it as it stands. Members can differ in their site and coverage, and their own records have the known errors."], "members": [{"member": "Si(100)-(2×1), with one H on each dimer atom", "note": "2p3/2 of surface Si bonded to 3 Si, and to C of the species", "r²SCAN": 0.29, "HSE06": 0.29, "PBEsol": 0.26}, {"member": "β-Si₃N₄(0001) with 6.0 NH₂ and 6.0 NH per nm²", "note": "1s of surface N bonded to H and Si, and to C of the species; its sort is unchecked against measurements", "r²SCAN": 1.46, "HSE06": 1.45, "PBEsol": 1.4}, {"member": "hydroxylated α-Al₂O₃(0001), with 15.3 bridging OH per nm²", "note": "1s of surface O bonded to 2 Al, and to C of the species", "r²SCAN": 1.34, "HSE06": 1.35, "PBEsol": 1.34}, {"member": "hydroxylated monoclinic HfO₂(-111), with 2.3 terminal OH and 2.3 bridging OH per nm²", "note": "1s of surface O bonded to Hf, and to C of the species; its sort is unchecked against measurements", "r²SCAN": 0.63, "HSE06": 0.61, "PBEsol": 0.64}, {"member": "amorphous SiO₂ with 4.1 OH per nm²", "note": "1s of surface O bonded to Si, and to C of the species; its sort is unchecked against measurements", "r²SCAN": 0.44, "HSE06": 0.47, "PBEsol": 0.55}, {"member": "α-cristobalite SiO₂(101) with 4.9 single silanols per nm²", "note": "1s of surface O bonded to Si, and to C of the species; its sort is unchecked against measurements", "r²SCAN": 0.28, "HSE06": 0.29, "PBEsol": 0.35}, {"member": "α-cristobalite SiO₂(101) with 2.4 OSiMe₃ and 2.4 OH per nm²", "note": "2p3/2 of surface Si bonded to O and 2 C, and to C of the species; its sort is unchecked against measurements", "r²SCAN": -2.27, "HSE06": -2.28, "PBEsol": -2.07}], "agreement": {"margin": 0.1, "all methods": {"on_each_member's_sign": {"agree": 7, "disagree": 0}, "on_each_pair's_order": {"agree": 18, "disagree": 0, "too_close_to_tell": 3}}, "HSE06 against r²SCAN": {"on_each_member's_sign": {"agree": 7, "disagree": 0}, "on_each_pair's_order": {"agree": 19, "disagree": 0, "too_close_to_tell": 2}, "mean_difference": 0.00143, "mean_absolute_difference_as_percent_of_the_mean_size": 1.3, "mean_absolute_difference_in_changes_between_members_as_percent_of_their_mean_size": 1.5}, "PBEsol against r²SCAN": {"on_each_member's_sign": {"agree": 7, "disagree": 0}, "on_each_pair's_order": {"agree": 18, "disagree": 0, "too_close_to_tell": 3}, "mean_difference": 0.0429, "mean_absolute_difference_as_percent_of_the_mean_size": 7.2, "mean_absolute_difference_in_changes_between_members_as_percent_of_their_mean_size": 8.3}}}]}